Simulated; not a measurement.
{"formula": "NbFeSb", "space_group": "F-43m", "property": "relaxed structure and ground state", "method": {"name": "optB88-vdW", "program": "VASP 6.6.1", "in_general": "The crystal is relaxed with density functional theory in VASP, a plane-wave PAW code, using optB88-vdW, a nonlocal van der Waals functional, with spin. DFT starts from a learned potential's guess (PET-MAD or PET-OMat) where that lies near the starting structure, and from the starting structure too where the guess goes far. A few collinear magnetic orders are tried wherever a moment survives, and the relaxation keeps the starting symmetry unless such an order lowers it. All this is at 0 K, for perfectly ordered crystals, without zero-point energy, spin–orbit coupling or a Hubbard U. VASP gives the energies, forces and stresses, and our own optimiser moves the atoms and the cell, with the stress corrected for the finite cutoff."}, "values": {"volume_Å3_per_atom": 17.61, "density_g_per_cm3": 8.5, "formation_energy_eV_per_atom": -0.331, "band_gap_eV": 0.55, "least_direct_gap_eV": 1.19, "magnetic_order": "none"}, "structure": {"cell": {"a": 5.956}, "sites": [["Nb", "4a", 0, 0, 0], ["Fe", "4c", 0.25, 0.25, 0.25], ["Sb", "4b", 0.5, 0.5, 0.5]], "relaxed_in": "optB88-vdW", "starting_structure": "a calculated one from the Materials Project", "before_relaxation": {"space_group": "F-43m", "cell": {"a": 5.941}, "sites": [["Nb", "4a", 0, 0, 0], ["Fe", "4c", 0.25, 0.25, 0.25], ["Sb", "4b", 0.5, 0.5, 0.5]]}}, "notes_on_the_results": {"notes": ["Relaxed NbFeSb: space group F-43m, 3 atoms in the primitive cell, 17.61 Å³ per atom, 8.50 g/cm³", "Neighbours: Nb has 4 Fe at 2.58 Å and 6 Sb at 2.98 Å. Fe has 4 Sb at 2.58 Å and 4 Nb at 2.58 Å. Sb has 4 Fe at 2.58 Å and 6 Nb at 2.98 Å.", "Formation energy: −0.331 eV per atom, from bcc Nb (space group Im-3m), ferromagnetic bcc Fe (space group Im-3m) and rhombohedral Sb (space group R-3m).", "Magnetism: no moments survive from a start with parallel spins.", "Band gap (optB88-vdW): 0.55 eV, indirect, from L to X. The least direct gap is 1.19 eV, at X."]}, "run_times": {"this_calculation": ["VASP, optB88-vdW single point, 3 runs (3 atoms): from 23 s (5×5×5 k-mesh, spin-polarised, light settings) to 36 s (8×8×8 k-mesh) on 16 vCPUs, summing to 85 s.", "The learned potential PET-OMat, finite-difference Hessian to precondition DFT's relaxation (3 atoms): 10 s on 4 vCPUs (AMD EPYC).", "VASP, optB88-vdW relaxation (3 atoms, 6×6×6 k-mesh, 3 steps): 62 s on 16 vCPUs (Intel Xeon).", "VASP, optB88-vdW single point with band energies (3 atoms, 7×7×7 k-mesh, bands at 118 k-points): 50 s on 16 vCPUs (AMD EPYC).", "Together these used 53 vCPU-minutes."]}}